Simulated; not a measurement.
{"formula": "CaMn4Se8", "space_group": "R-3m", "property": "relaxed structure and formation energy", "method": {"name": "r²SCAN", "program": "dft", "known_error": "On magnetic metals in our tests, it missed measured formation enthalpies by 0.08 eV per atom and volumes by 2% on average. Its competing phases and elements may have used any of our builds. Put on one zero, their energies agreed within 0.13 meV per atom in nine of ten, but about one magnetic run in fifty ended in another state."}, "notes": ["A learned potential took the relaxation's first steps, and DFT finished it. No distortion of lower symmetry was looked for, except any that an order of spins or orbitals brings, so the crystal may be unstable against one.", "The hull is built from a list of measured and predicted phases of these elements, in the same method. Most of those were relaxed by a learned potential and then loosely by DFT, which in a few left the potential's cell as it was.", "In our tests the cohesive energies of 22 transition metals missed by 0.4 eV per atom on average, and a compound carries its elements' errors in proportion.", "The states at the Fermi level are averaged over about 0.1 eV.", "A label such as Mn1 counts that element's sites, in the structure's order.", "The formation energy is relative to fcc Ca, antiferromagnetic δ-Mn (lower in r²SCAN than its usual form) and trigonal Se.", "Our list of phases has no other structure of this formula, so none was compared.", "Without a U, r²SCAN can turn an insulating sulfide or selenide with moments into a metal, as r²SCAN did GaV₄S₈ in our tests, though most such metals had no gap in HSE06 either.", "r²SCAN can give a metal moments that are too large, or that the real one lacks, and can choose the wrong order."], "caution": "Some of these results are doubtful; see the notes after them.", "structure": {"cell": {"a": 7.333, "c": 20.862}, "sites": [["Ca", "3a", 0, 0, 0], ["Mn", "3b", 0, 0, 0.5], ["Mn", "9d", 0.5, 0, 0.5], ["Se", "6c", 0, 0, 0.2323], ["Se", "18h", 0.1627, 0.8373, 0.0988]], "relaxed_in": "r²SCAN", "before_relaxation": {"source": "a calculated one from the Alexandria database", "space_group": "R-3m", "cell": {"a": 7.259, "c": 21.259}, "sites": [["Ca", "3a", 0, 0, 0], ["Mn", "3b", 0, 0, 0.5], ["Mn", "9d", 0.5, 0, 0.5], ["Se", "6c", 0, 0, 0.2314], ["Se", "18h", 0.1632, 0.8368, 0.0998]]}}, "values": {"formation_energy_eV_per_atom": -0.912, "energy_above_hull_meV_per_atom": 57, "cohesive_energy_eV_per_atom": 3.62, "band_gap_eV": 0.0, "states_at_fermi_level_per_eV_per_atom": 0.51, "unenhanced_sommerfeld_coefficient_mJ_per_K2_per_mol_of_atoms": 1.2, "density_g_per_cm3": 4.57, "volume_Å3_per_atom": 24.91, "magnetic_order": "ferromagnetic", "kind_of_order_is_decided_in_this_method": false, "net_moment_μB_per_formula_unit": 14.0, "dimensions_of_bonding": 3, "is_polar": false, "nearest_neighbours_Å": {"Mn–Se": 2.52, "Ca–Se": 2.92}, "neighbours": {"Ca": "6 Se at 2.92 Å [CaSe₆ octahedron, angles 76 to 104°]", "Mn1": "6 Se at 2.59 Å [MnSe₆ octahedron]", "Mn2": "6 Se (2 at 2.52 and 4 at 2.53 Å) [MnSe₆ octahedron, angles 87 to 93°]", "Se1": "3 Mn at 2.52 Å", "Se2": "3 Mn (2 at 2.53 and 1 at 2.59 Å) and 1 Ca at 2.92 Å"}, "shortest_distances_of_other_pairs_Å": {"Mn–Mn": 3.67}, "lowest_mixture_of_other_formulas": [{"formula": "MnSe2", "space_group": "P-3m1", "share_of_atoms": 0.692, "formation_energy_eV_per_atom": -0.675, "structure_is_by_analogy": true}, {"formula": "CaSe", "space_group": "Fm-3m", "share_of_atoms": 0.154, "formation_energy_eV_per_atom": -2.324, "structure_is_from": "the Materials Project"}, {"formula": "MnSe", "space_group": "F-43m", "share_of_atoms": 0.154, "formation_energy_eV_per_atom": -0.94, "structure_is_from": "the Materials Project"}], "energy_above_that_mixture_meV_per_atom": 57}, "notes_on_the_results": {"notes": ["Through its 6 Se, Ca shares edges with 6 Mn, and corners with 6 Mn. Through its 6 Se, Mn1 shares edges with 6 Mn, and corners with 6 Ca. Through its 6 Se, Mn2 shares edges with 2 Ca and 6 Mn.", "The MnSe₂ in the mixture lies 46 meV per atom below a measured form, which is in space group Pa-3 (COD 1010097).", "The MnSe in the mixture lies 40 meV per atom below its usual form, which is in space group Fm-3m (COD 1541251).", "The relaxed crystal is itself among the listed phases, one built by analogy.", "The magnetic order is undecided, since the lowest states are too close to rank with confidence.", "The Mn ions lie on a symmetry axis and, by a rough count from the net moment, may have their d level partly filled, and no run started from a Jahn–Teller distortion that alternates from ion to ion. So r²SCAN could have missed a gap that needs such a distortion, or an order of the orbitals or charges."]}, "run_times": {"relaxation_and_ground_state": ["The learned potential PET-OMat, first guess at the structure, which DFT may not use (13 atoms): 9 s on 4 vCPUs (AMD EPYC).", "r²SCAN single point (13 atoms, 50 k-points, spin-polarised): 17 s on 4 vCPUs (AMD EPYC).", "r²SCAN single point, 16 runs (spin-polarised): from 7 s (13 atoms, 162 k-points, light settings) to 80 s (52 atoms, 64 k-points, light settings) on 16 vCPUs, summing to 6.8 min.", "r²SCAN relaxation, 3 runs (spin-polarised): from 15 s (13 atoms, 5×5×5 k-mesh, 4 steps) to 25 s (26 atoms, 64 k-points, 4 steps) on 16 vCPUs, summing to 59 s.", "r²SCAN single point with band energies, 2 runs (13 atoms, 400 k-points, spin-polarised): 26 s (bands at 3 k-points) and 52 s (bands at 90 k-points) on 16 vCPUs (AMD EPYC).", "Together these used 2.5 vCPU-hours."]}}